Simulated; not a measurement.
{"formula": "BiCrNbO6", "space_group": "Cmm2", "property": "magnetic ground state among collinear orders", "method": {"name": "r²SCAN+U (U = 1 eV on Cr)", "program": "dft", "known_error": "On oxides and halides with a U in our tests, it told rightly whether a magnet has a net moment or is an antiferromagnet in 158 of 184, missed measured ordered moments by 0.3 μB on average, and gave an order to 10 of 11 that really have none. Its competing phases and elements may have used any of our builds. Put on one zero, their energies agreed within 0.13 meV per atom in nine of ten, but about one magnetic run in fifty ended in another state."}, "notes": ["The moments are spins alone, and a site's is that within a sphere whose radius is about 0.4 of its atom's shortest bond.", "A label such as Cr1 counts that element's sites, in the structure's order.", "The values with spin–orbit coupling rest on a further run, with no atom moved and the spins started along c. All the others leave it out.", "In our tests on oxides, the gap in r²SCAN with a U missed measured ones by 0.5 eV on average, and was about as often too wide as too narrow."], "caution": "Some of these results are doubtful; see the notes after them.", "values": {"magnetic_order": "ferrimagnetic", "kind_of_order_is_decided_in_this_method": true, "net_moment_μB_per_formula_unit": 0.0, "site_moments_μB": {"Cr1": 2.39, "Cr2": -2.41}, "with_spin_orbit": {"sizes_of_spin_moments_μB": {"Cr": 2.4}}, "without_it_on_the_same_k_points": {"sizes_of_spin_moments_μB": {"Cr": 2.4}}, "list_of_orders_from_another_structure_or_filling": [{"order": "spins opposed in half of the Cr–Cr pairs at 4.79 Å and half at 5.86 Å", "energy_meV_per_magnetic_atom": -21}, {"order": "spins opposed in all of the Cr–Cr pairs at 4.79 Å and half at 5.86 Å", "energy_meV_per_magnetic_atom": -2.5}, {"order": "parallel spins", "energy_meV_per_magnetic_atom": 0}, {"order": "spins opposed in none of the Cr–Cr pairs at 4.79 Å and half at 5.86 Å", "energy_meV_per_magnetic_atom": 4.7}, {"order": "the ground state's order (spins opposed in none of the Cr–Cr pairs at 4.79 Å and all at 5.86 Å)", "energy_meV_per_magnetic_atom": 11.1}]}, "structure": {"cell": {"a": 6.701, "b": 6.844, "c": 9.562}, "sites": [["Bi", "2a", 0, 0, 0], ["Bi", "2b", 0, 0.5, 0.4867], ["Cr", "2a", 0, 0, 0.3298], ["Cr", "2b", 0, 0.5, 0.8172], ["Nb", "2a", 0, 0, 0.6621], ["Nb", "2b", 0, 0.5, 0.1525], ["O", "4d", 0.1841, 0, 0.4907], ["O", "4d", 0.2074, 0, 0.7953], ["O", "4d", 0.2098, 0, 0.1827], ["O", "4e", 0, 0.2958, 0.3191], ["O", "4e", 0, 0.3027, 0.6607], ["O", "4e", 0, 0.328, 0.9906]], "relaxed_in": "r²SCAN+U (U = 1 eV on Cr)", "starting_structure": "a calculated one from the Alexandria database"}, "ground_state": {"method": "r²SCAN+U", "program": "dft", "energy_above_hull_meV_per_atom": 120}, "notes_on_the_results": {"notes": ["By their coarse meshes of k-points, the list's energies can be several meV off.", "The runs in the list of orders had another structure, spin state or filling of the orbitals than the ground state, so their energies don't measure the coupling of its spins.", "The crystal's relaxation began in space group P4_2nm with 18 atoms in the primitive cell, and didn't keep that symmetry.", "Its opposed Cr moments are equal, as in an antiferromagnet, and it counts as ferrimagnetic only because no symmetry relates their sites. Spins are parallel out to 4.79 Å, and opposed in all of the Cr1–Cr2 pairs at 5.74 Å and in all at 5.78 Å.", "This is the lowest state found from eight collinear starts. The list's distances and energies, per Cr, are from rougher runs with fewer k-points, on the structure to which parallel spins first relaxed. With the two compared states relaxed and with the full k-points, this state lies 6.5 meV per Cr below parallel spins. The order that is lowest in the list was relaxed too, and ended clearly higher. The list leaves out further states, from +8.6 up.", "This order ends lower than in the list, after a relaxation that strains the crystal by up to 1.1% and shifts atoms by up to 0.15 Å.", "Parallel spins gain 68 meV per Cr by a distortion that changes the crystal's symmetry, to which an opposed order led, and the comparison allows for that.", "The electrons with a U may settle in several states, and this is the lowest that a search found in this cell."]}}